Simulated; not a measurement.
{"formula": "HfVPd6", "space_group": "P4/mmm", "property": "optical response and colour of a metal", "method": {"name": "r²SCAN", "program": "dft", "known_error": "In our tests on 21 metals, its reflectance near 633 nm missed the measured one by 4 percentage points in the median, but by 19 to 28 in copper, TiN and AuAl₂, and in an earlier test by 38 in VN."}, "notes": ["The spectrum is that of independent particles, without local fields or spin–orbit coupling. The free electrons' damping isn't calculated, but taken as 0.1 eV. The transitions between bands are smeared by 0.1 eV, and their lifetimes, which would smooth peaks and dips, are left out.", "A reflectance is a flat surface's at normal incidence, and the colour is that of its mirror reflection in daylight. They and ε are means over polarisations. The film is free-standing and has that mean ε, and the sunlight is AM1.5G. The sphere is far smaller than the wavelength, and a value for a range is a mean over photon energy.", "These are the figures of the magnetic order that is given, and can change much with that order. The plasma energy and colour can be far off if the moments are false.", "The lowest plasmon is taken as the first energy at which ε₁ rises through zero with an ε₂ under 2, or under 5 if that zero is sharp. The strongest peak of energy loss can lie far higher. Over 8 eV ε₁ often grazes zero, so the plasmon can be many eV wide, and another zero could have counted. Its energy hasn't been tested against measurement.", "The remaining notes are on the crystal's structure and ground state.", "r²SCAN can give a metal moments that are too large, or that the real one lacks, and can choose the wrong order."], "values": {"unscreened_plasma_energy_of_free_electrons_eV": 3.39, "least_unscreened_plasma_energy_over_polarisations_eV": 3.18, "polarisation_of_plasmon_and_onset": "none, as they are those of the mean ε", "lowest_plasmon_eV": 8.97, "interband_onset_eV": null, "reflectance_percent": {"450 nm": 65, "550 nm": 61, "633 nm": 60, "650 nm": 59}, "permittivity_at_633_nm": {"ε1": 19, "ε2": 39}, "interband_ε2": {"0.5 eV": 25, "0.75 eV": 22, "1 eV": 15, "1.25 eV": 19, "1.5 eV": 23, "2 eV": 40, "3 eV": 21, "5 eV": 7.0}, "colour_CIELAB": {"L*": 83, "a*": 0, "b*": -3, "C*": 3}, "sunlight_absorbed_by_an_opaque_piece_percent": 43, "daylight_through_a_10_nm_film_percent": 10, "width_of_hyperbolic_range_eV": 0.0, "absorption_of_a_small_sphere_in_water_um2_per_um3": {"400 to 700 nm": 7.8, "700 to 1350 nm": 2.7}, "mean_interband_ε2_from_800_to_2500_nm": 20}, "structure": {"cell": {"a": 3.94, "c": 7.851}, "sites": [["Hf", "1a", 0, 0, 0], ["V", "1b", 0, 0, 0.5], ["Pd", "1c", 0.5, 0.5, 0], ["Pd", "1d", 0.5, 0.5, 0.5], ["Pd", "4i", 0, 0.5, 0.2543]], "relaxed_in": "r²SCAN", "starting_structure": "a calculated one from the Alexandria database"}, "ground_state": {"method": "r²SCAN", "program": "dft", "energy_above_hull_meV_per_atom": 3, "magnetic_order": "ferromagnetic"}, "notes_on_the_results": {"notes": ["The free electrons' plasma energy is 3.39 eV (3.5 across c and 3.2 along c). The mean ε₁ first rises through zero at 0.62 eV, but with an ε₂ of 28 that is too damped to count as a plasmon. The lowest zero that is sharp, or has little loss, is the plasmon at 8.97 eV.", "Up to 8 eV, the mean ε₂ of the transitions between bands has a local peak of 40 at 2.1 eV. It is already over 1 at 0.3 eV, the lowest energy that is looked at, so no onset is given. A clear window, in which it stays under 1 just above the plasmon, is looked for only where the plasmon lies under 5 eV.", "The absorption of a small sphere of it in water has no strong, clear peak between 0.5 and 5 eV, but rises to 74 μm² per μm³ by 5 eV. The sphere's plasmon needs ε₁ near −3.5 and a small ε₂.", "From 0.61 eV to 0.66 eV, ε₁ is negative for one polarisation and positive for another. But to count as hyperbolic it has to be larger in size than ε₂ in both, and no such range is 0.05 eV wide. Within that stretch it comes nearest at 0.63 eV, where ε is 2.8 + 26i across c and −2.1 + 30i along c."]}, "run_times": {"this_property": ["r²SCAN single point with independent-particle optics (8 atoms, 784 k-points, 196-point k-mesh for the optics, 153 bands, k·p interpolation between the k-points, spin-polarised): 1.8 min on 4 vCPUs (AMD EPYC)."]}}